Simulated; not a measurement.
{"material": "AlN with B on 25% of the cation sites, with the dopants in quasi-random arrangement 4, stress-free", "series": ["AlN with 12 B on cation sites, in a cell of 48 formula units, stress-free: the dopants' arrangement changes", "AlN with 12 X on cation sites, in a cell of 48 formula units, with the dopants in quasi-random arrangement 4, stress-free: the element X changes", "AlN with n B on cation sites, in a cell of 48 formula units, with the dopants in quasi-random arrangement 4, stress-free: the number n changes"], "method": "Plane-wave PAW DFT in our DFT code, with static nuclei, in a neutral periodic cell of 48 formula units, Al36B12N48. Structures were searched with the learned potential PET-MAD, which also proposed the steps, and relaxed on r²SCAN+rVV10's forces at the k-point (¼, ¼, ¼). Values in r²SCAN, PBEsol and LDA are each relaxed again in that functional, on its own lattice, and HSE06's are single points on the r²SCAN+rVV10 structures. Energies, gaps and charges are taken on four k-points that include Γ, after a search for lower electronic states, which also tries spin in the main method, and in the others if the gap is narrow. A gap is between the last filled and the first empty level there, a defect's included. The smooth cutoff is centred at 570 eV, or 510 eV in HSE06. The cell's size and c/a are free, and it keeps its hexagonal shape. The cations are in one fixed quasi-random arrangement. Coordinations are Hoppe's effective ones, with their weighted bond lengths. The dopants' and vacancies' sites aren't searched again in the reversed state, so it can differ in energy. Uniform reversal is a climbing elastic band on which the columns of atoms along c are held in step. The atoms are otherwise free. A barrier is its top over the starting state. That top wasn't tested for a second unstable direction, so a lower way may lie beside it. The polarisation is half the charge that a reversal moves along c, by Berry phases. Those phases, and the images' and the reversed state's energies, are at (¼, ¼, ¼). The steepest slope is the field along c at which the band's own path would run downhill throughout. Nothing is relaxed in a field, so it only estimates the intrinsic coercive field. Real films switch by nuclei and moving walls, at lower fields. The free path holds no atoms, and its barrier depends on the cell's size. It was searched with PET-MAD, on which its way between the saddles rests. The other methods have only the saddle that is highest in the main one.", "known_errors": ["The checks against measurements give mean differences, for r²SCAN+rVV10 unless another method is named. Our marks were set beforehand. A value's is in brackets, and changes between compositions or stresses have to be within 50% of their size, with 80% going the right way.", "The polarisation, against the remanent one of AlScN, AlBN, AlYN, AlGdN, GaScN and ZnMgO films: 7% off on 15 values (mark 10%); the changes are 37% off; 6 of 6 go the right way. This met our marks.", "The steepest slope of a uniform reversal's energy against its polarisation, in stress-free cells, against alloy films' coercive fields: 4.0 times as large on 9 values (mark 50%). This missed our marks. In clamped AlScN it's 6 times. Films switch by nuclei and moving walls.", "That slope's relative changes, against those of coercive fields: the changes are 39% off; 12 of 14 go the right way. This met our marks.", "Barriers have no measured values. Other dopants weren't checked, nor the effects of vacancies.", "VASP's r²SCAN+rVV10 differs by 1% on 6 barriers (of 228 meV per formula unit on average).", "In undoped crystals, on 24 barriers (of 409 meV per formula unit on average), the differences from the RPA are 3% for r²SCAN+rVV10, 4% for r²SCAN, 8% for PBEsol, 4% for LDA and 2% for HSE06.", "The free path is searched twice, the second time harder, and the lower sound one is kept. ", "Our DFT code warns that the Berry phases' mesh is coarse, but 2×2×4 k-points changed 7 polarisations by 0.2% at most.", "Another quasi-random arrangement of the dopants changed 12 uniform barriers by 4% on average, and 19 meV per formula unit at most."], "starting_state": {"r²SCAN+rVV10": {"a_A": 2.983, "c_A": 4.76, "c_over_a": 1.596, "mean_u": 0.3819, "least_and_most_buckling_of_a_column_A": [0.47, 0.8], "volume_per_cation_site_A3": 18.34, "by_element": {"Al": {"coordination": 4.0, "bond_A": 1.871, "bader_charge_e": 2.5}, "B": {"coordination": 3.8, "bond_A": 1.632, "bader_charge_e": 2.2}, "N": {"coordination": 3.5, "bond_A": 1.772, "bader_charge_e": -2.42}}}, "gap_eV": {"r²SCAN+rVV10": 4.6, "HSE06": 5.34}}, "uniform_reversal": {"by the layered hexagonal structure": {"motion": "Each buckled layer flattens, and buckles the other way.", "barrier_meV_per_formula_unit": {"r²SCAN+rVV10": 309.3, "r²SCAN": 307.7, "PBEsol": 296.4, "LDA": 304.7, "HSE06": 312.8}, "polarisation_uC_per_cm2": {"r²SCAN+rVV10": 144.7, "r²SCAN": 144.3, "PBEsol": 143.8, "LDA": 147.3}, "steepest_slope_as_a_field_there_and_back_MV_per_cm": {"r²SCAN+rVV10": [31.8, 30.6], "r²SCAN": [32.2, 30.3], "PBEsol": [30.4, 30.1], "LDA": [31.8, 31.4]}, "reversed_state's_energy_meV_per_formula_unit": {"r²SCAN+rVV10": 7.7, "r²SCAN": 7.2, "PBEsol": 8.4, "LDA": 8.6}, "r²SCAN+rVV10": {"anions'_mean_travel_against_the_cations_A": 1.116, "effective_charge_of_an_anion_over_that_travel_e": -2.97, "images": {"charge_switched_uC_per_cm2": [0.0, 5.4, 17.0, 37.6, 69.4, 107.1, 149.5, 194.4, 233.4, 264.0, 280.9, 288.1, 289.4], "energy_meV_per_formula_unit": [0.0, 8.7, 43.7, 118.6, 216.8, 281.0, 309.7, 269.7, 179.2, 77.3, 24.4, 9.8, 7.7], "largest_force_left_eV_per_A": 0.06}}, "top": {"r²SCAN+rVV10": {"a_A": 3.051, "c_A": 4.609, "c_over_a": 1.51, "mean_u": 0.5031, "least_and_most_buckling_of_a_column_A": [-0.03, 0.2], "volume_per_cation_site_A3": 18.58, "by_element": {"Al": {"coordination": 3.8, "bond_A": 1.88, "bader_charge_e": 2.51}, "B": {"coordination": 2.8, "bond_A": 1.514, "bader_charge_e": 2.25}, "N": {"coordination": 2.6, "bond_A": 1.687, "bader_charge_e": -2.45}}}, "gap_eV": {"r²SCAN+rVV10": 3.64, "HSE06": 4.39}}}}, "lowest_free_path_found": {"search": "PET-MAD relaxed 10 paths, towards 1 reversed state. The one that was kept, by its r²SCAN+rVV10 top, began as the route by the layered hexagonal structure, taken by single columns. It has 24 high summits in PET-MAD, of which r²SCAN+rVV10 refined 1.", "barrier_meV_per_formula_unit": {"r²SCAN+rVV10": 78.9, "r²SCAN": 74.2, "PBEsol": 78.3, "LDA": 82.7, "HSE06": 75.3}, "r²SCAN+rVV10": {"barrier_eV_per_cell": 3.79, "barrier_over_the_lowest_uniform_one": 0.26, "columns_at_the_top": {"under a fifth of the way": 9, "on their way": 1, "over four fifths of the way": 14}}, "top": {"r²SCAN+rVV10": {"a_A": 2.986, "c_A": 4.866, "c_over_a": 1.629, "mean_u": 0.5238, "least_and_most_buckling_of_a_column_A": [-0.7, 0.9], "volume_per_cation_site_A3": 18.79, "by_element": {"Al": {"coordination": 3.9, "bond_A": 1.868, "bader_charge_e": 2.5}, "B": {"coordination": 3.8, "bond_A": 1.622, "bader_charge_e": 2.22}, "N": {"coordination": 3.4, "bond_A": 1.765, "bader_charge_e": -2.43}}}, "gap_eV": {"r²SCAN+rVV10": 4.32, "HSE06": 5.1}}}, "changes": {"from": "AlN with B on 25% of the cation sites, stress-free", "the barrier to uniform reversal by the layered hexagonal structure, in meV per formula unit": {"r²SCAN+rVV10": 8.7, "r²SCAN": 8.2, "PBEsol": 9.1, "LDA": 7.5, "HSE06": 9.4, "methods_agree_on_the_sign": "yes"}, "the barrier on the lowest free path found, in meV per formula unit": {"r²SCAN+rVV10": 14.7, "r²SCAN": 14.8, "PBEsol": 13.4, "LDA": 12.9, "HSE06": 15.1, "methods_agree_on_the_sign": "yes"}, "the polarisation that reverses by the layered hexagonal structure, in μC/cm²": {"r²SCAN+rVV10": -0.3, "r²SCAN": -0.5, "PBEsol": -0.3, "LDA": 0.8, "methods_agree_on_the_sign": "no"}}, "r²SCAN+rVV10_structure_at_the_top_by_the_layered_hexagonal_structure": {"cell_A": [[9.154, 0.0, 0.0], [0.0, 10.57, 0.0], [0.0, 0.0, 9.218]], "fractional_positions": {"Al": "0.9999 0.9985 0.9628; 0.1763 0.2455 0.9725; 0.9837 0.1597 0.1921; 0.1714 0.4045 0.2299; 0.9920 0.0080 0.4705; 0.9899 0.1727 0.7429; 0.1642 0.4111 0.7086; 0.0023 0.5039 0.9906; 0.1857 0.7455 0.9928; 0.9874 0.6766 0.2194; 0.1756 0.9213 0.2242; 0.9938 0.4949 0.4493; 0.1706 0.7507 0.4439; 0.0049 0.6634 0.7174; 0.1694 0.9157 0.7072; 0.3481 0.1591 0.2365; 0.5066 0.4152 0.1809; 0.3478 0.9989 0.4677; 0.5141 0.2527 0.4656; 0.3331 0.1691 0.6930; 0.4966 0.4019 0.7636; 0.4970 0.7422 0.9446; 0.3570 0.6609 0.2360; 0.3500 0.4875 0.4667; 0.5181 0.7495 0.4928; 0.3358 0.6568 0.7013; 0.5028 0.9285 0.7188; 0.6467 0.0127 0.9810; 0.7980 0.2588 0.9806; 0.8100 0.4275 0.2230; 0.8283 0.2455 0.4538; 0.8183 0.4119 0.7173; 0.8367 0.7603 0.9422; 0.8276 0.7526 0.4923; 0.6694 0.6555 0.7282; 0.8238 0.9323 0.7248", "B": "0.1610 0.2485 0.4646; 0.3411 0.9985 0.9644; 0.4764 0.2296 0.9723; 0.3218 0.4822 0.9735; 0.5206 0.9169 0.2258; 0.6617 0.1605 0.2430; 0.6727 0.9982 0.4943; 0.6587 0.1683 0.7036; 0.7003 0.5303 0.9728; 0.6642 0.6941 0.2082; 0.8119 0.9161 0.2124; 0.6661 0.4984 0.4762", "N": "0.9626 0.9823 0.2136; 0.1695 0.2319 0.1875; 0.0179 0.1817 0.4668; 0.1607 0.3904 0.4639; 0.0052 0.0036 0.7257; 0.1683 0.2475 0.7558; 0.9788 0.1741 0.9733; 0.1781 0.4261 0.9791; 0.9969 0.4971 0.2269; 0.1779 0.7461 0.2147; 0.9990 0.6686 0.4561; 0.1625 0.9213 0.4482; 0.9921 0.4937 0.7178; 0.1729 0.7478 0.7276; 0.0021 0.6760 0.9858; 0.1938 0.9322 0.9890; 0.3769 0.9834 0.2555; 0.5249 0.2423 0.2534; 0.3100 0.1839 0.4639; 0.5377 0.4262 0.4717; 0.3308 0.0017 0.6840; 0.5177 0.2393 0.6913; 0.3489 0.1417 0.9710; 0.4497 0.3829 0.9757; 0.3420 0.4886 0.2557; 0.5264 0.7695 0.2197; 0.3433 0.6697 0.4649; 0.5367 0.9223 0.4983; 0.3375 0.4872 0.6897; 0.5010 0.7506 0.7229; 0.3443 0.6272 0.9770; 0.4724 0.9196 0.9494; 0.6645 0.9934 0.1987; 0.8044 0.2407 0.2252; 0.6720 0.1354 0.4589; 0.8088 0.4243 0.4567; 0.6609 0.0338 0.7338; 0.8047 0.2404 0.7145; 0.6216 0.1861 0.9908; 0.8199 0.4322 0.9890; 0.6584 0.5446 0.1737; 0.8050 0.7703 0.2233; 0.6734 0.6390 0.4974; 0.8144 0.9290 0.4999; 0.6594 0.4916 0.7775; 0.8379 0.7536 0.7167; 0.6763 0.6662 0.9443; 0.8206 0.9270 0.9430"}}, "run_times": ["one route's r²SCAN+rVV10 relaxations and elastic bands in our DFT code, with starts and steps from PET-MAD (96 atoms): 1,785 s on 8 vCPUs (Intel Xeon).", "a search for paths with PET-MAD, and its r²SCAN+rVV10 saddles in our DFT code, 2 runs (96 atoms): 3,748 to 8,639 s each on 8 vCPUs (AMD EPYC).", "r²SCAN+rVV10 single points in our DFT code, with a search for lower electronic states and Bader charges (96 atoms): 270 s on 8 vCPUs (AMD EPYC).", "the phases, bands and saddle relaxed again in r²SCAN, in our DFT code, with steps from PET-MAD (96 atoms): 513 s on 8 vCPUs (Intel Xeon).", "r²SCAN single points in our DFT code, with a search for lower electronic states (96 atoms): 235 s on 8 vCPUs (Intel Xeon).", "the phases, bands and saddle relaxed again in PBEsol, in our DFT code, with steps from PET-MAD (96 atoms): 655 s on 8 vCPUs (Intel Xeon).", "PBEsol single points in our DFT code, with a search for lower electronic states (96 atoms): 342 s on 8 vCPUs (Intel Xeon).", "the phases, bands and saddle relaxed again in LDA, in our DFT code, with steps from PET-MAD (96 atoms): 541 s on 8 vCPUs (Intel Xeon).", "LDA single points in our DFT code, with a search for lower electronic states (96 atoms): 278 s on 8 vCPUs (Intel Xeon).", "HSE06 single points in our DFT code, with a search for lower electronic states (96 atoms): 1,059 s on 16 vCPUs (Intel Xeon).", "r²SCAN+rVV10 single points in our DFT code, with a search for lower electronic states and Berry phases (96 atoms): 214 s on 8 vCPUs (Intel Xeon).", "r²SCAN single points in our DFT code, with a search for lower electronic states and Berry phases (96 atoms): 134 s on 8 vCPUs (AMD EPYC).", "PBEsol single points in our DFT code, with a search for lower electronic states and Berry phases (96 atoms): 85 s on 8 vCPUs (AMD EPYC).", "LDA single points in our DFT code, with a search for lower electronic states and Berry phases (96 atoms): 252 s on 8 vCPUs (Intel Xeon)."]}